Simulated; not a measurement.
{"formula": "Ca4Cr7Al51", "space_group": "P-3m1", "property": "magnetic ground state among collinear orders", "method": {"name": "r²SCAN", "program": "dft", "known_error": "On metals of V to Ni other than oxides and halides in our tests, it told rightly whether a magnet has a net moment or is an antiferromagnet in 82 of 96, made strong magnets' net moments 14% too large on average, and gave moments to 13 of 22 that have no magnetic order. Its competing phases and elements may have used any of our builds. Put on one zero, their energies agreed within 0.13 meV per atom in nine of ten, but about one magnetic run in fifty ended in another state."}, "notes": ["The moments are spins alone, and a site's is that within a sphere whose radius is about 0.4 of its atom's shortest bond.", "A label such as Ca1 counts that element's sites, in the structure's order.", "r²SCAN puts the magnetic metals Cr, Fe and Co too low in energy beside many of their compounds, so one that has been made can seem unstable, most of all where that element is among its competing phases.", "Plain r²SCAN's moments in the antiferromagnetic metals that we tested were about right where the measured ones are large, but 1 to 2 μB too high where those are about 2 μB or less. Plain r²SCAN also gives moments, small or large, to many metals that have no magnetic order."], "caution": "Some of these results are doubtful; see the notes after them.", "values": {"magnetic_order": "antiferromagnetic", "kind_of_order_is_decided_in_this_method": true, "net_moment_μB_per_formula_unit": 0.0, "site_moments_μB": {"Ca1": [0.03, -0.03], "Cr1": [1.37, -1.37], "Cr2": [1.18, -1.18]}, "list_of_orders": [{"order": "the ground state's order (spins opposed in all of the Cr2–Cr2 pairs at 4.61 Å, all of the Cr1–Cr2 pairs at 4.94 Å and none of the Cr2–Cr2 pairs at 5.01 Å)", "energy_meV_per_magnetic_atom": -12.4}, {"order": "spins opposed in all of the Cr2–Cr2 pairs at 4.61 Å, all of the Cr1–Cr2 pairs at 4.94 Å and 2/3 of the Cr2–Cr2 pairs at 5.01 Å (0.6 to 1.0 μB on Cr)", "energy_meV_per_magnetic_atom": -1.3}, {"order": "parallel spins on Cr1 (0.2 to 0.8 μB on Cr)", "energy_meV_per_magnetic_atom": 0}]}, "structure": {"cell": {"a": 10.208, "c": 11.403}, "sites": [["Ca", "2d", "1/3", "2/3", 0.0976], ["Ca", "2d", "1/3", "2/3", 0.4151], ["Cr", "1a", 0, 0, 0], ["Cr", "6i", 0.1691, 0.8309, 0.654], ["Al", "3e", 0.5, 0, 0], ["Al", "6h", 0.3613, 0, 0.5], ["Al", "6i", 0.0906, 0.9094, 0.8273], ["Al", "6i", 0.0917, 0.9083, 0.3971], ["Al", "6i", 0.1539, 0.8461, 0.044], ["Al", "6i", 0.2424, 0.7576, 0.8557], ["Al", "6i", 0.4215, 0.5785, 0.6526], ["Al", "12j", 0.0657, 0.3963, 0.2443]], "relaxed_in": "r²SCAN", "starting_structure": "a calculated one from the Materials Project"}, "ground_state": {"method": "r²SCAN", "program": "dft", "energy_above_hull_meV_per_atom": 16}, "notes_on_the_results": {"notes": ["By their coarse meshes of k-points, the list's energies can be several meV off.", "Spins are opposed in all of the Cr2–Cr2 pairs at 4.61 Å and in all of the Cr1–Cr2 pairs at 4.95 Å. The spins form alternating (001) layers, 3.5 to 3.9 Å apart.", "This is the lowest state found from 11 collinear starts. The list's distances and energies, per Cr, are from rougher runs with fewer k-points, on the structure relaxed from parallel spins. With the two compared states relaxed and with the full k-points, this state lies 11.5 meV per Cr below the state whose large Cr spins are parallel. The list leaves out further states, from +0.6 up."]}}